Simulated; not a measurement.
{"step": "Ti(CH3)* → Ti* + CH3*", "face": "TiN(100)", "about": "Part of a network of reactions for the thermal atomic layer deposition of TiN on itself. The slab was cut from the crystal at rev-vdW-DF2's lattice (a = 4.230 Å), and is 6.4 Å thick, with its lowest 50% of atoms held and N and Ti outermost. In rev-vdW-DF2 it had the lowest surface energy of 6 endings with the film's own formula, of 6 low-index faces that aren't polar, each in its smallest cell. In rev-vdW-DF2's tests of this slab with Cl, CO and an adatom, a finer k-mesh than the energies' moved an energy of adsorption by up to 0.03 eV (1.4%), a wider cell (where the site was the same) by 0.010 eV (0.5%), and more held layers by 0.12 eV (6.2%), where the percentages are of those energies' mean size. Its low work function can bring the program's warning of density in the vacuum, but 7.5 Å more vacuum moved the energies of NH₃, NH₂ and Br by under 0.001 eV (0.1% of their binding). Vibrations are taken on a rigid slab, so by the reduced mass the stretch of a bond to one of its N, other than H's, can be a quarter or more too low.", "method": "Plane-wave PAW DFT in our DFT code. rev-vdW-DF2 made the structures and vibrations, from starts that learned potentials proposed, and r²SCAN+rVV10, optB88-vdW and RPBE are single points on those structures. optB88-vdW is close kin to rev-vdW-DF2, so their agreement shows little, and RPBE has no dispersion, so it binds large fragments too weakly. A star marks what is adsorbed. Each fragment is alone in its cell on a clean face, where a film that grows is crowded and rough. Energies are electronic, with no zero-point energy unless they say so. The slab is Ti48N48, with its lowest 48 atoms held, in a cell of 1.07 nm² by 25 Å, with a dipole correction. Its k-mesh is 2×2 shifted for structures and 3×3 for energies, which are extrapolated from a Gaussian smearing of 0.2 eV. Each energy had a search for lower electronic states. rev-vdW-DF2's also tested for a magnet, and the other methods have spin only where it found one. Wavenumbers are with the slab held still, so by the reduced mass the stretch of a bond to one of its atoms is too low, by up to about half where that atom is much the lighter. Reactants and products are each at their lowest found, and apart, from runs that aren't among those timed here. Atoms count as bonded within 1.22 times the sum of their covalent radii plus 0.1 Å, and hollows of different stacking aren't told apart.", "search": "The learned potential PET-MAD began 18 scans and 40 guesses with the bonds half made, and refined the lowest, which it also tried at 24 other places. Another learned potential climbed from 32 copies of the lowest tops. DFT tried 2 of the lowest paths, and a lower one may exist. Moves between sites and conformers are taken to be faster than the step. One calculator jumped between all these structures, which is the likely cause of any warning on its trajectory's energy.", "known_errors": ["Against 15 barriers of small molecules on Ru, Rh, Ir and NiAl, derived from measurements (three are those of functionals that match molecular beams, one of them RPBE), the mean absolute error was 0.41 eV (46% of the mean size) in rev-vdW-DF2, 0.50 (55%) in r²SCAN+rVV10, 0.35 (39%) in optB88-vdW and 0.16 (18%) in RPBE. On average rev-vdW-DF2 put the 7 from the gas 0.56 eV (77%) too low, the 5 splittings on the surface 0.29 eV (31%) too low and the 3 recombinations 0.28 eV (22%) too high. In rev-vdW-DF2, 29 differences between them of over 0.2 eV (0.87 on average) were 58% off, and 86% had the right sign. So rev-vdW-DF2 missed our pass mark (0.2 eV and 25%, with differences under 50% off and 85% right in sign). RPBE met it. Trends between faces are barely tested. No measured case had a halogen, a precursor or a large ligand, or was on Mo or a silicide.", "In all 26 whole reactions that were checked against tabulated enthalpies (of metal halides, carbonyls and RuO₄), all four methods put the way from the gaseous precursor to the film too far uphill, by a mean 1.6 to 1.9 eV a molecule (47% to 57% of the mean size). Their spread doesn't show this error, and how it's shared among the steps is unknown.", "A random 162 steps were searched again on PET-MAD alone, about three times as hard and from another seed. In rev-vdW-DF2 its top was over 0.1 eV lower (about 14% of a typical barrier) in 24, and that much higher in 11. Only 10 of the lower ones were converged saddles that lead to the products, and those were at most 0.5 eV lower.", "As a test of the program alone, VASP made r²SCAN+rVV10 single points on the same structures for 1099 steps of smaller fragments without spin. Its barriers differed from our DFT code's by a mean 0.004 eV (0.6% of their mean size), and by at most 0.03."], "outcome": "The top is a saddle that was converged on DFT's forces, with a negative curvature along its mode. DFT relaxations from its two sides gave the structures before and after it. Those could stop at 0.05 eV/Å, so either may be a shelf and no true minimum.", "top_above_the_reactants_eV": {"rev-vdW-DF2": 1.17, "r²SCAN+rVV10": 1.23, "optB88-vdW": 1.09, "RPBE": 1.09, "range": "0.14 eV, 12% of their mean size (0.14 eV without RPBE)"}, "reaction_energy_eV": {"rev-vdW-DF2": 0.93, "r²SCAN+rVV10": 1.1, "optB88-vdW": 0.88, "RPBE": 0.88, "range": "0.22 eV, 23% of their mean size (0.22 eV without RPBE)", "signs": "agree"}, "rates": {"about": "By transition-state theory, at kT/h over the highest in free energy of the top and the two sides, with no tunnelling, diffusion or count of equivalent paths. Where two fragments meet, a constant is per site, and is to be multiplied by both coverages. The adsorbate's atoms vibrate harmonically on a rigid slab, with imaginary modes and those under 50 cm⁻¹ raised to that, which understates the entropy of what is loosely bound.", "°C": [200, 300, 400], "forward": {"rev-vdW-DF2_zero_point_change_to_the_top_eV": 0.0, "rev-vdW-DF2_prefactor_over_the_top_at_300_°C_per_s": "1.2e+13", "log10_rate_constant_per_s": {"rev-vdW-DF2": [0.5, 2.8, 4.3], "r²SCAN+rVV10": [-0.1, 2.3, 3.9], "optB88-vdW": [1.4, 3.5, 4.9], "RPBE": [1.5, 3.5, 5.0], "range": [1.6, 1.2, 1.1], "range_without_RPBE": [1.5, 1.2, 1.0]}}, "backward": {"rev-vdW-DF2_zero_point_change_to_the_top_eV": -0.02, "rev-vdW-DF2_prefactor_over_the_top_at_300_°C_per_s": "4.9e+12", "log10_rate_constant_per_s": {"rev-vdW-DF2": [10.2, 10.7, 11.0], "r²SCAN+rVV10": [11.4, 11.7, 11.8], "optB88-vdW": [10.5, 10.9, 11.2], "RPBE": [10.7, 11.0, 11.3], "range": [1.2, 1.0, 0.8], "range_without_RPBE": [1.2, 1.0, 0.8]}}}, "in_rev-vdW-DF2": {"apart": {"Ti(CH3)*": "Ti to 1 N and 4 Ti; C to 1 Ti", "Ti*": "Ti to 2 N and 2 Ti", "CH3*": "C to 1 Ti"}, "along_the_path": {"before": {"eV_against_the_top_on_the_structures_mesh": -1.2, "parting_Ti1–C2_Å": 2.06, "bonded": "Ti to 1 N and 4 Ti; C to 1 Ti"}, "top": {"eV_against_the_top_on_the_structures_mesh": 0.0, "parting_Ti1–C2_Å": 4.03, "bonded": "Ti to 1 N and 4 Ti; C to 1 Ti"}, "after": {"eV_against_the_top_on_the_structures_mesh": -0.2, "parting_Ti1–C2_Å": 4.76, "bonded": "Ti to 1 N and 4 Ti; C to 1 Ti"}}, "at_the_top": {"bonds_to_the_slab_Å": {"Ti1–N(s)": [1.89], "Ti1–Ti(s)": [2.6, 2.61, 3.36, 3.37], "C2–Ti(s)": [2.19]}, "own_bonds_Å": {"C2–H3": 1.1, "C2–H4": 1.1, "C2–H5": 1.1}, "bader_charge_e": 0.05, "bader_charges_e": {"Ti1": 0.6, "C2": -0.41, "H3": -0.04, "H4": -0.05, "H5": -0.06}, "work_function_eV": {"clean": 3.17, "with_it": 3.47}, "d_band_centre_of_the_bonded_atoms_when_clean_eV": 0.79, "moment_of_the_cell_μB": 0.71, "largest_move_of_a_slab_atom_Å": 0.27, "wavenumbers_cm-1": "80i 44 126 132 149 301 399 517 533 1087 1382 1389 2882 2953 2963", "structure_Å": "Ti1 0.00 0.00 1.77; C2 3.26 2.31 2.31; H3 4.10 2.87 2.73; H4 3.30 1.28 2.71; H5 2.33 2.78 2.68; Ti(s) -0.95 1.54 -0.12; Ti(s) 1.77 -0.27 -0.13; Ti(s) -2.58 -1.08 -0.11; Ti(s) -0.02 -2.79 -0.11; N(s) -0.43 -0.62 0.04; Ti(s) 3.28 2.27 0.12"}}, "run_times": ["a search for a fragment's poses with the learned potential PET-MAD (101 atoms): 218 s on 16 vCPUs (Intel Xeon).", "a search for a step's saddles with the learned potential PET-MAD (101 atoms): 1,073 s on 16 vCPUs (AMD EPYC).", "rev-vdW-DF2 search for a saddle and its ends in our DFT code, with the learned potential PET-MAD choosing the steps (101 atoms): 2,719 s on 16 vCPUs (Intel Xeon).", "rev-vdW-DF2 relaxation of a slab in our DFT code (96 atoms): 72 s on 16 vCPUs (Intel Xeon).", "rev-vdW-DF2 single point on a slab in our DFT code, with a search for lower electronic states, 2 runs (96 atoms): 53 to 339 s each on 16 vCPUs (AMD EPYC, Intel Xeon).", "r²SCAN+rVV10 single point on a slab in our DFT code, with a search for lower electronic states (96 atoms): 141 s on 16 vCPUs (AMD EPYC).", "optB88-vdW single point on a slab in our DFT code, with a search for lower electronic states (96 atoms): 53 s on 16 vCPUs (AMD EPYC).", "RPBE single point on a slab in our DFT code, with a search for lower electronic states (96 atoms): 125 s on 16 vCPUs (Intel Xeon).", "searches for saddles and their ends with a learned potential, and not DFT (101 atoms): 20 s on one shared H100.", "rev-vdW-DF2 single point on a slab in our DFT code, with a search for lower electronic states (101 atoms): 208 s on 32 vCPUs (AMD EPYC).", "r²SCAN+rVV10 single point on a slab in our DFT code, with a search for lower electronic states (101 atoms): 367 s on 32 vCPUs (AMD EPYC).", "optB88-vdW single point on a slab in our DFT code, with a search for lower electronic states (101 atoms): 415 s on 32 vCPUs (Intel Xeon).", "RPBE single point on a slab in our DFT code, with a search for lower electronic states (101 atoms): 153 s on 32 vCPUs (AMD EPYC).", "rev-vdW-DF2 force constants of an adsorbate by finite differences in our DFT code (101 atoms): 1,118 s on 16 vCPUs (AMD EPYC)."]}